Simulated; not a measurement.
{"formula": "Ti3NbZn", "space_group": "C2/m", "property": "Bader charges", "method": {"name": "r²SCAN, with Bader's analysis of the density", "program": "our DFT code", "known_error": "In our tests on over 100 crystals, our DFT code's and VASP's mean charges of an element differed by 0.01 e in the median, and by about 0.3 e at most, in perchlorates, where our DFT code's match a calculation with all the electrons."}, "notes": ["Sites are numbered by element in the order of the structure's list, and are given only where an element's atoms differ by 0.05 e or more.", "A Bader charge is not an oxidation state: in a salt it's usually smaller, and in an alloy it also counts how the atoms share the space.", "Our own script averages the atoms' charges, and gives any maximum of the density on a bond between two like atoms of a non-metal or metalloid to those atoms.", "Electrons between the atoms, as in an electride, count as an atom's unless the density has a maximum there.", "The remaining notes are on the crystal's structure and ground state.", "r²SCAN can give a metal moments that are too large, or that the real one lacks, and can choose the wrong order."], "values": {"mean_charges_e": {"Ti": 0.72, "Nb": -0.99, "Zn": -1.16}, "charges_of_unlike_sites_e": {"Ti1": 0.7, "Ti2": 0.75, "Ti3": 0.69}, "mean_basin_volumes_Å3": {"Ti": 13.7, "Nb": 23.1, "Zn": 19.9}}, "structure": {"cell": {"a": 9.883, "b": 4.643, "c": 7.713, "beta": 108.33}, "sites": [["Ti", "4i", 0.0511, 0, 0.3484], ["Ti", "4i", 0.2516, 0, 0.7552], ["Ti", "4i", 0.4323, 0, 0.1394], ["Nb", "4i", 0.3553, 0, 0.4499], ["Zn", "4i", 0.1358, 0, 0.0506]], "relaxed_in": "r²SCAN", "starting_structure": "a calculated one from the Alexandria database"}, "ground_state": {"method": "r²SCAN", "program": "our DFT code", "energy_above_hull_meV_per_atom": 49, "magnetic_order": "antiferromagnetic"}, "run_times": {"this_property": ["Our DFT code, r²SCAN single point with Bader charges (20 atoms, 288 k-points, spin-polarised): 83 s on 16 vCPUs (AMD EPYC)."]}}